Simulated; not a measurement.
{"property": "core-level binding energies and their shifts (XPS)", "surface": "hydroxylated monoclinic HfO₂(-111), with 2.3 terminal OH and 2.3 bridging OH per nm²", "species": "What this step leaves on the surface.", "step": "First ligand exchange, on hydroxylated monoclinic HfO₂(-111), with 2.3 terminal OH and 2.3 bridging OH per nm²: HfCp(NMe₂)₃ binds at O–H and loses NMe₂ as HNMe₂", "equation": "O–H* + HfCp(NMe₂)₃ → O–Hf(C₅H₅)(NMe₂)₂* + HNMe₂", "notation": "A star marks what is bound to the surface. Cp is cyclopentadienyl and NMe₂ is dimethylamido.", "molecules": ["HfCp(NMe₂)₃, (cyclopentadienyl)tris(dimethylamido)hafnium", "HNMe₂, dimethylamine"], "structure_from": "r²SCAN+rVV10 in our DFT code relaxed it, after a search with a learned potential. In that functional the step's energy is -3.12 eV, where a negative one is downhill. That doesn't show that the step occurs, and the product may have lower forms.", "series": ["Core levels after a step on several surfaces: HfCp(NMe₂)₃ binds at X–H and loses NMe₂ as HNMe₂, changing the surface", "Core levels after a step on hydroxylated monoclinic HfO₂(-111), with 2.3 terminal OH and 2.3 bridging OH per nm²: M(C₅H₅)(NMe₂)₃ binds at O–H and loses NMe₂ as HNMe₂, changing the central atom M", "Core levels after a step on hydroxylated monoclinic HfO₂(-111), with 2.3 terminal OH and 2.3 bridging OH per nm²: a precursor of Hf binds at O–H and loses NMe₂ as HNMe₂, changing the rest of the precursor", "Core levels after a step on hydroxylated monoclinic HfO₂(-111), with 2.3 terminal OH and 2.3 bridging OH per nm²: HfCp(NMe₂)₃ binds at O–H and loses L as HL, changing which ligand L reacts", "Core levels after a step on hydroxylated monoclinic HfO₂(-111), with 2.3 terminal OH and 2.3 bridging OH per nm²: HfCp(NMe₂)₃ loses one NMe₂ after another, the first as it arrives from the gas, changing the number of ligands already lost"], "slab": "The slab was cut from the bulk crystal, with 3 trilayers, of which the lowest is held. Water was split on it, at places that were sought with the learned potential PET-MAD and ranked in r²SCAN+rVV10. Its back has the same ending, which is held too. Here its cell has 78 O, 37 Hf, 28 H, 9 C and 2 N in all, on 1.31 nm², which makes 0.76 of the added species per nm². A terminal OH can lean over to bridge two Hf at almost no change of energy, so an adsorbate can move it. On the like face of ZrO₂ every OH is bridging.", "definition": "A binding energy is the energy that takes one electron out of that atom's core shell, with the other electrons relaxed and the nuclei held, as in the main line of an X-ray photoelectron spectrum (XPS). It counts from the clean face's vacuum level, with the substrate's own lines held where they are on the clean face, as spectra are aligned in practice. A measured spectrum counts from the sample's Fermi level, and so lies several eV lower, so it's the distances between the lines here, the substrate's included, that compare with one. A shift is this line less the other, so that a positive one is a higher binding energy. Its initial-state part is the change in the depth of the shell's Kohn–Sham level without a hole, and its final-state part is the rest, which is negative where the hole is better screened. Satellites, multiplets and vibrations are left out.", "method": "Plane-wave PAW DFT in VASP 6.6.1, in r²SCAN, HSE06 and PBEsol, all on that one structure, with a cutoff of 450 eV, real-space projectors, Gaussian smearing of 0.05 eV, the Γ point, and the Coulomb kernel cut off across the vacuum. The PAW files are O, Hf_sv_GW, H, C and N_GW. Each energy is the difference of two self-consistent total energies, with and without the hole (ΔSCF). The hole is spherical and has no spin, and the rest of the core is frozen. The runs have no spin. The electron leaves the slab. Our own classical correction turns the thin slab, with a hole in every cell, into a thick solid with one hole. It treats the hole as a charge in a layered dielectric (after Komsa and Pasquarello, Phys. Rev. Lett. 110, 095505, 2013), whose permittivity is the slab's own answer to a field in r²SCAN. With a hole the bands' fillings are held, with few or no empty bands, so VASP's warnings of too few bands and of their order are expected. The energy is minimised until a step gains under 3 meV, or for at most 16 steps (twice, if those still gain over 30), in PBEsol from the ground state's orbitals, and then in each other functional from the last one's. That aims at the state which grows out of the ground state, though where the hole pulls an empty level down, electrons can drift into it. Charges are Bader's, from critic2, and count the hole's own. They're only a rough guide to a shift, since a hole makes its atom's basin swell, and the border between two atoms of one element moves easily. So a species' gain of Bader electrons overstates what the hole draws from the slab, most of all where its atom is bonded to the surface. A bond here is a distance within about 0.4 Å of the sum of two covalent radii.", "scale": "The calculation gives only differences, so each functional is made to match one measured line of each element, which no shift depends on: Hf 4f7/2 at 14.2 eV from the Fermi level in hafnium (as given by the X-Ray Data Booklet), with HSE06 made to match r²SCAN on HfCl4 gas instead; N 1s at 405.52 eV in NH3 gas (as given by Jana and Herbert, 2023); C 1s at 290.84 eV in CH4 gas (as given by Wang and Chong, 2025); O 1s at 539.9 eV in H2O gas (as given by Ozaki et al., 2016). ", "known_errors": "Our lab check was on OH, water and small molecules on oxides, half of them on TiO₂. r²SCAN missed 14 measured shifts between two lines of one element in one sample by 0.30 eV on average, or 11% of their mean size (HSE06 by 0.31 eV and PBEsol by 0.29 eV), and by 1.1 at most, and had the right sign in 14 of the 14 of 0.2 eV or more. It missed 4 distances between lines of unlike elements by 0.34 eV on average, or 0.16% (HSE06 by 0.26 eV and PBEsol by 0.53 eV), and by 0.5 at most. That met our own marks. It had no case like this one, with such a species on this sort of substrate, so these values' errors may be larger. A transition metal's own line in a compound is less sure: r²SCAN missed 6 measured shifts of Ti, Cr, Fe and Co between gases by 0.45 eV on average, or 18% (HSE06 by 0.30 eV). The scale of Hf is set in a metallic crystal, and carries over to other materials less well. On such scales r²SCAN's binding energies of gases were off from measurements by -0.1 to +0.1 eV for Sn, -1.2 to -0.3 eV for Ti, -1.1 to -0.3 eV for Cr, +0.3 to +0.4 eV for Fe and +0.2 to +0.9 eV for Co (at most 0.3%), and no other element was tested. A distance between such a line and another element's has that error too, and shifts between like compounds should be surer. On the molecules by which we chose the PAW files, r²SCAN's shifts differed on average from those of all-electron PySCF, whose whole core relaxes, by 0.04 eV for Hf (2%; 3 molecules; 0.25 eV in the final-state part alone), 0.04 eV for N (1%; 8 molecules; 0.02 eV in the final-state part alone), 0.05 eV for C (1%; 10 molecules; 0.03 eV in the final-state part alone) and 0.03 eV for O (2%; 8 molecules; 0.05 eV in the final-state part alone). In tests on a few insulators and semiconductors, a line moved by 0.03 eV on average and 0.16 at most with the holes twice as far apart, at the same coverage (21 holes, in PBEsol); by 0.03 eV on average and 0.10 at most with a thicker slab (9 holes, in PBEsol); by 0.01 eV on average and 0.08 at most with a finer k-mesh (15 holes, in PBEsol); by 0.03 eV on average and 0.13 at most with a cutoff of 600 eV and exact projectors (9 holes, in r²SCAN). Between our thin slabs of one compound, the distance of the substrate's own lines from each other varies by up to about 0.4 eV (0.7 in SrTiO₃). No shift of a surface species from a free molecule was checked against measurements, and such a one also has the error of the face's vacuum level. The lines are for this coverage, and include the field of the species in the other cells. In three PBEsol tests outside metals, a quarter of the coverage moved a line by 0.14 to 0.37 eV, or 14 to 27% of the species' change to the vacuum level. A line also depends on its structure: bonds 0.02 Å shorter moved one molecule's Hf 4f by 0.22 eV.", "doubts_on_the_structure": ["Each line's atom is described by its bonds in the structure that was used."], "substrate": {"about": "Its own lines are of a hole on one atom near the clean slab's middle, which is only 5 Å under its outermost atoms, moved by their initial-state shifts to the mean of that element's atoms there.", "binding_energy_eV": {"Hf 4f7/2": {"r²SCAN": 21.33, "HSE06": 21.31, "PBEsol": 20.97}, "O 1s": {"r²SCAN": 535.2, "HSE06": 535.2, "PBEsol": 535.35}}, "standard_deviation_of_those_atoms'_levels_in_r²SCAN_eV": {"Hf": 0.05, "O": 0.21}, "electronic_permittivity_in_the_slab's_middle_in_r²SCAN": 4.5, "change_of_the_vacuum_level_from_the_clean_face's_in_r²SCAN_eV": -0.51}, "lines": [{"line": "Hf 4f7/2", "atom": "Hf1", "which_is": "Hf in C9H17HfN2, bonded to 2 N and 5 C, and to 2 O of the surface", "atoms_like_it_with_itself": 1, "bond_lengths_ang": {"N": [2.21, 2.24], "C": [2.57, 2.57, 2.58, 2.59, 2.61], "surface O": [1.94, 2.2]}, "height_over_the_clean_face's_outermost_heavy_atom_ang": 1.0, "binding_energy_eV": {"r²SCAN": 21.05, "HSE06": 21.01, "PBEsol": 20.75}, "shifts": [{"from": "the substrate's own line", "eV": {"r²SCAN": -0.27, "HSE06": -0.3, "PBEsol": -0.22}, "initial-state_part_in_r²SCAN_eV": -0.11, "final-state_part_in_r²SCAN_eV": -0.16}, {"from": "free HfCp(NMe2)3's Hf bonded to 3 N and 5 C", "eV": {"r²SCAN": 0.61, "HSE06": 0.62, "PBEsol": 0.58}, "initial-state_part_in_r²SCAN_eV": 1.54, "final-state_part_in_r²SCAN_eV": -0.93}], "in_r²SCAN": {"bader_charge_without_and_with_the_hole_e": [2.37, 2.34], "species'_gain_of_bader_electrons_with_the_hole": 0.36, "correction_for_the_hole's_images_already_included_eV": 2.76}}, {"line": "N 1s", "atom": "N2", "which_is": "N in C9H17HfN2, bonded to 2 C and Hf, and to Hf of the surface", "atoms_like_it_with_itself": 2, "bond_lengths_ang": {"C": [1.47, 1.48], "Hf": [2.21], "surface Hf": [2.36]}, "height_over_the_clean_face's_outermost_heavy_atom_ang": 0.6, "binding_energy_eV": {"r²SCAN": 403.07, "HSE06": 403.16, "PBEsol": 403.22}, "shifts": [{"from": "free HfCp(NMe2)3's N bonded to 2 C and Hf (the mean of 3 such atoms, at 402.88 eV in r²SCAN, which lie from 402.71 to 402.98)", "eV": {"r²SCAN": 0.19, "HSE06": 0.29, "PBEsol": 0.14}, "initial-state_part_in_r²SCAN_eV": 1.26, "final-state_part_in_r²SCAN_eV": -1.07}], "in_r²SCAN": {"bader_charge_without_and_with_the_hole_e": [-1.3, -1.21], "species'_gain_of_bader_electrons_with_the_hole": 0.22, "range_of_the_like_atoms'_initial-state_shifts_from_this_one_eV": [0.0, 0.11], "correction_for_the_hole's_images_already_included_eV": 2.68}}, {"line": "C 1s", "atom": "C3", "which_is": "C in C9H17HfN2, bonded to 3 H and N", "atoms_like_it_with_itself": 4, "bond_lengths_ang": {"H": [1.09, 1.09, 1.09], "N": [1.48]}, "height_over_the_clean_face's_outermost_heavy_atom_ang": 1.2, "binding_energy_eV": {"r²SCAN": 290.23, "HSE06": 290.28, "PBEsol": 290.18}, "shifts": [{"from": "free HfCp(NMe2)3's C bonded to 3 H and N", "eV": {"r²SCAN": -0.52, "HSE06": -0.49, "PBEsol": -0.55}, "initial-state_part_in_r²SCAN_eV": 0.6, "final-state_part_in_r²SCAN_eV": -1.12}], "in_r²SCAN": {"bader_charge_without_and_with_the_hole_e": [0.31, -0.8], "species'_gain_of_bader_electrons_with_the_hole": 0.15, "range_of_the_like_atoms'_initial-state_shifts_from_this_one_eV": [-0.12, 0.05], "correction_for_the_hole's_images_already_included_eV": 2.73}}, {"line": "C 1s", "atom": "C4", "which_is": "C in C9H17HfN2, bonded to H, 2 C and Hf", "atoms_like_it_with_itself": 5, "bond_lengths_ang": {"H": [1.08], "C": [1.4, 1.42], "Hf": [2.59]}, "height_over_the_clean_face's_outermost_heavy_atom_ang": 2.9, "binding_energy_eV": {"r²SCAN": 289.61, "HSE06": 289.7, "PBEsol": 289.65}, "shifts": [{"from": "free HfCp(NMe2)3's C bonded to H, 2 C and Hf", "eV": {"r²SCAN": -0.32, "HSE06": -0.33, "PBEsol": -0.33}, "initial-state_part_in_r²SCAN_eV": 0.51, "final-state_part_in_r²SCAN_eV": -0.83}], "in_r²SCAN": {"bader_charge_without_and_with_the_hole_e": [-0.2, -1.29], "species'_gain_of_bader_electrons_with_the_hole": 0.18, "range_of_the_like_atoms'_initial-state_shifts_from_this_one_eV": [-0.05, 0.08], "correction_for_the_hole's_images_already_included_eV": 2.93}}, {"line": "Hf 4f7/2", "atom": "Hf5", "which_is": "surface Hf bonded to 6 O, and to N of the species", "atoms_like_it_with_itself": 2, "bond_lengths_ang": {"O": [2.1, 2.11, 2.11, 2.12, 2.21, 2.26], "species N": [2.36]}, "height_over_the_clean_face's_outermost_heavy_atom_ang": -1.8, "binding_energy_eV": {"r²SCAN": 21.33, "HSE06": 21.32, "PBEsol": 20.97}, "shifts": [{"from": "the substrate's own line", "eV": {"r²SCAN": 0.0, "HSE06": 0.02, "PBEsol": -0.01}, "initial-state_part_in_r²SCAN_eV": 0.04, "final-state_part_in_r²SCAN_eV": -0.04}], "in_r²SCAN": {"bader_charge_without_and_with_the_hole_e": [2.64, 2.76], "range_of_the_like_atoms'_initial-state_shifts_from_this_one_eV": [0.0, 0.12], "correction_for_the_hole's_images_already_included_eV": 2.46}}, {"line": "O 1s", "atom": "O6", "which_is": "surface O bonded to 3 Hf, and to Hf of the species", "atoms_like_it_with_itself": 1, "bond_lengths_ang": {"Hf": [2.21, 2.22, 2.3], "species Hf": [2.2]}, "height_over_the_clean_face's_outermost_heavy_atom_ang": -1.1, "binding_energy_eV": {"r²SCAN": 535.15, "HSE06": 535.15, "PBEsol": 535.29}, "shifts": [{"from": "the substrate's own line", "eV": {"r²SCAN": -0.05, "HSE06": -0.04, "PBEsol": -0.06}, "initial-state_part_in_r²SCAN_eV": -0.04, "final-state_part_in_r²SCAN_eV": -0.01}], "in_r²SCAN": {"bader_charge_without_and_with_the_hole_e": [-1.36, -0.83], "correction_for_the_hole's_images_already_included_eV": 2.54}}, {"line": "O 1s", "atom": "O7", "which_is": "surface O bonded to Hf, and to Hf of the species", "atoms_like_it_with_itself": 1, "bond_lengths_ang": {"Hf": [2.01], "species Hf": [1.94]}, "hydrogen_bonds": ["accepted from O, 1.85 Å from the H"], "height_over_the_clean_face's_outermost_heavy_atom_ang": 0.0, "binding_energy_eV": {"r²SCAN": 534.75, "HSE06": 534.72, "PBEsol": 534.9}, "shifts": [{"from": "the substrate's own line", "eV": {"r²SCAN": -0.46, "HSE06": -0.48, "PBEsol": -0.45}, "initial-state_part_in_r²SCAN_eV": -0.45, "final-state_part_in_r²SCAN_eV": -0.01}], "in_r²SCAN": {"bader_charge_without_and_with_the_hole_e": [-1.24, -0.76], "correction_for_the_hole's_images_already_included_eV": 2.61}}], "agreement_of_the_functionals": {"shifts_whose_sign_they_agree_on": 6, "shifts_whose_sign_they_disagree_on": 0, "other_shifts_within_0.1_eV_of_zero_in_one_or_more": 2, "their_mean_span": "0.05 eV, or 17% of the shifts' mean size"}, "clean_face's_top_atoms'_binding_energies_in_r²SCAN_eV": ["O bonded to H and Hf, 0.0 Å deep: 535.96", "Hf bonded to 7 O, 1.9 Å deep: 21.28", "Hf bonded to 7 O, 2.2 Å deep: 21.59", "O bonded to H and 2 Hf, 0.6 Å deep: 536.22", "O bonded to 3 Hf, 1.3 Å deep: 534.75", "O bonded to 3 Hf, 1.2 Å deep: 535.15", "Hf bonded to 6 O, 1.9 Å deep: 21.52", "O bonded to 4 Hf, 2.8 Å deep: 535.51", "O bonded to 3 Hf, 2.0 Å deep: 534.75", "O bonded to 3 Hf, 1.7 Å deep: 535.11", "O bonded to 3 Hf, 3.2 Å deep: 535.19"], "structure": {"about": "In Å, with z along the outward normal. The atoms with lines are numbered, and the rest of the species and the slab's nearest atoms follow.", "cell_ang": [[11.87, 0.0, 0.0], [-4.945, 11.033, 0.0], [0.0, 0.0, 25.0]], "atoms": ["Hf1 0.00 0.00 0.00", "N2 1.23 -1.81 -0.36", "C3 -0.19 3.03 0.24", "C4 -0.88 -1.46 1.95", "Hf5 1.07 -1.90 -2.72", "O6 0.64 0.18 -2.10", "O7 -1.66 0.06 -0.99", "C -1.47 0.74 1.98", "C -1.92 -0.56 1.67", "C 0.22 -0.73 2.46", "C -0.15 0.63 2.48", "H -2.04 1.64 1.85", "H -2.87 -0.81 1.23", "H -0.93 -2.53 1.81", "H 1.15 -1.14 2.82", "H 0.46 1.44 2.85", "C 2.47 -1.15 0.11", "C 1.12 -3.10 0.32", "H 2.60 -0.17 -0.36", "H 2.49 -1.05 1.20", "H 3.35 -1.74 -0.18", "H 1.29 -3.00 1.40", "H 0.14 -3.54 0.16", "H 1.89 -3.78 -0.05", "C 2.03 2.44 0.71", "N 0.87 2.06 -0.12", "H 2.79 1.65 0.72", "H 2.51 3.35 0.34", "H 1.73 2.63 1.75", "H 0.11 4.05 0.00", "H -0.41 2.99 1.31", "H -1.12 2.83 -0.30", "H -2.50 -1.58 -1.23", "Hf -1.47 0.56 -2.93", "O 1.12 -2.10 -4.81", "O 2.18 -3.68 -2.87", "O -0.20 -3.48 -2.16", "O 3.11 -1.30 -2.71", "O 3.37 1.36 -1.61", "Hf 1.55 2.17 -2.46", "O 0.50 4.05 -2.20", "O -0.97 -1.39 -3.56", "H 3.90 2.10 -1.21", "O 4.00 -3.80 -0.99", "H 3.15 -5.31 -1.24", "O 4.62 3.67 -0.94", "H 4.85 -3.87 -0.55", "O -0.20 2.12 -3.71", "O -3.45 0.02 -3.00", "O 2.61 -6.05 -1.61", "O -3.01 -2.33 -1.60", "O -2.54 2.40 -2.72", "O 2.52 1.14 -4.04", "H 5.46 3.63 -0.47", "Hf -1.29 3.98 -3.22", "Hf 0.92 -5.29 -2.67"]}, "run_times": ["the ground state of a slab in VASP, in PBEsol and then r²SCAN and then HSE06, with its answer to a field (154 atoms): 5,255 s on 16 vCPUs (Intel Xeon).", "a core hole of a slab in VASP, in PBEsol and then r²SCAN and then HSE06, 7 runs (154 atoms): 1,648 to 2,968 s each on 16 vCPUs (AMD EPYC, Intel Xeon)."]}